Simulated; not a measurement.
{"formula": "Ag2Ru2O7", "space_group": "C2/m", "property": "altermagnetism and spin splitting", "method": {"name": "r²SCAN", "program": "dft", "known_error": "Its classing of a given order agreed with a second analysis for all 137 antiferromagnets in our tests, so it is as sure as the calculated order and structure."}, "notes": ["The remaining notes are on the crystal's structure and ground state.", "r²SCAN can choose the wrong magnetic order, or give one to a crystal that really has none."], "caution": "The crystal's structure or ground state is in some doubt; see the notes after the results.", "values": {"is_altermagnet": false, "largest_spin_moment_within_a_sphere_μB": 0.57}, "structure": {"cell": {"a": 6.342, "b": 9.671, "c": 5.59, "beta": 99.81}, "sites": [["Ag", "4g", 0, 0.3124, 0], ["Ru", "4i", 0.2581, 0, 0.3872], ["O", "2c", 0, 0, 0.5], ["O", "4i", 0.4268, 0, 0.6894], ["O", "8j", 0.2261, 0.1532, 0.2147]], "relaxed_in": "r²SCAN", "starting_structure": "a calculated one from the Alexandria database"}, "ground_state": {"method": "r²SCAN", "program": "dft", "energy_above_hull_meV_per_atom": 40, "magnetic_order": "antiferromagnetic"}, "notes_on_the_results": {"notes": ["In the calculated order, spins are opposed in all of the Ru–Ru pairs at 3.11 Å and in all at 3.70 Å. The real crystal's pattern can be another.", "It isn't an altermagnet, since a translation takes one spin's atoms to the other's, which makes the two spins' bands the same at every k-point. None of the orders that were searched is one.", "The remaining notes are on the crystal's structure and ground state.", "The crystal lies 40 meV per atom above another structure of this formula, one built by analogy with a form of Ag₂Ir₂O₇, in space group Fd-3m.", "Without a U, the gap in r²SCAN of a compound with moments on an open d shell can be several times too narrow.", "The ground state leaves out spin–orbit coupling, which is strong on Ru, and can change or remove the moments, and with them the order and any gap."]}}